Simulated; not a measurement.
{"formula": "PbZrO4", "space_group": "I4_1/a", "property": "Bader charges", "method": {"name": "r²SCAN, with Bader's analysis of the density", "program": "our DFT code", "known_error": "In our tests on over 100 crystals, our DFT code's and VASP's mean charges of an element differed by 0.01 e in the median, and by about 0.3 e at most, in perchlorates, where our DFT code's match a calculation with all the electrons."}, "notes": ["A Bader charge is not an oxidation state: in a salt it's usually smaller, and in an alloy it also counts how the atoms share the space.", "Our own script averages the atoms' charges, and gives any maximum of the density on a bond between two like atoms of a non-metal or metalloid to those atoms.", "The values leave out spin–orbit coupling.", "The remaining notes are on the crystal's structure and ground state.", "The gap in r²SCAN is typically 20 to 30% too narrow, by our tests."], "structure": {"origin_choice": 2, "cell": {"a": 5.209, "c": 10.763}, "sites": [["Pb", "4a", 0, 0.25, 0.125], ["Zr", "4b", 0, 0.25, 0.625], ["O", "16f", 0.2166, 0.0267, 0.7816]], "relaxed_in": "r²SCAN", "starting_structure": "a calculated one from the Open Quantum Materials Database"}, "values": {"mean_charges_e": {"Pb": 2.15, "Zr": 2.72, "O": -1.22}, "mean_basin_volumes_Å3": {"Pb": 13.8, "Zr": 10.0, "O": 12.3}}, "ground_state": {"method": "r²SCAN", "program": "our DFT code", "energy_above_hull_meV_per_atom": 47, "magnetic_order": "none"}, "run_times": {"this_property": ["Our DFT code, r²SCAN single point with Bader charges (12 atoms, 245 k-points): 8 s on 4 vCPUs (AMD EPYC)."]}}